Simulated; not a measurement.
{"formula": "Ag5ZnGa6", "space_group": "C2/m", "property": "Bader charges", "method": {"name": "r²SCAN, with Bader's analysis of the density", "program": "our DFT code", "known_error": "In our tests on over 100 crystals, our DFT code's and VASP's mean charges of an element differed by 0.01 e in the median, and by about 0.3 e at most, in perchlorates, where our DFT code's match a calculation with all the electrons."}, "notes": ["A Bader charge is not an oxidation state: in a salt it's usually smaller, and in an alloy it also counts how the atoms share the space.", "Our own script averages the atoms' charges, and gives any maximum of the density on a bond between two like atoms of a non-metal or metalloid to those atoms.", "Electrons between the atoms, as in an electride, count as an atom's unless the density has a maximum there."], "values": {"mean_charges_e": {"Ag": -0.18, "Zn": 0.17, "Ga": 0.12}, "mean_basin_volumes_Å3": {"Ag": 18.0, "Zn": 14.7, "Ga": 16.3}}, "structure": {"cell": {"a": 8.993, "b": 8.861, "c": 5.193, "beta": 101.75}, "sites": [["Ag", "2a", 0, 0, 0], ["Ag", "4g", 0, 0.3326, 0], ["Ag", "4h", 0, 0.1682, 0.5], ["Zn", "2d", 0, 0.5, 0.5], ["Ga", "4i", 0.252, 0, 0.7521], ["Ga", "8j", 0.2473, 0.3365, 0.7458]], "relaxed_in": "r²SCAN", "starting_structure": "a calculated one from the Alexandria database"}, "ground_state": {"method": "r²SCAN", "program": "our DFT code", "energy_above_hull_meV_per_atom": 75, "magnetic_order": "none"}, "run_times": {"this_property": ["Our DFT code, r²SCAN single point with Bader charges (12 atoms, 480 k-points): 20 s on 16 vCPUs (AMD EPYC)."]}}